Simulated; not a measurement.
{"series": "Added Cl atoms in amorphous In–Ga oxide (In:Ga = 3:1)", "what_changes": "the site", "about": "These values are gathered from the members' own records, and the series may have further members that aren't given here. A pair of members is compared in the methods that have both. The methods disagree on it if two put it in opposite orders, each by more than any stated margin, and it's otherwise too close to tell if one is within that margin. Signs are counted likewise. A percentage is null where the mean size is within the margin. Agreement between methods doesn't show that they're right.", "quantities": [{"quantity": "the formation energy at charge −1, in eV", "methods_and_checks": ["Plane-wave PAW DFT in our DFT code, in periodic amorphous cells of about 72 metal atoms that a learned potential quenched and r²SCAN relaxed. r²SCAN found the structures, and the hybrids are single points there. DD-PBE0 has 1/ε∞ of exact exchange, and HISS is a double range-separated hybrid. Each site is an O that was chosen at random, apart from its cell's others. \"HSE06, relaxed\" is no single point, but has each structure converged again in HSE06. At each charge DFT relaxed starting structures about the site. Where a first round of those gave a form of the wanted sort, with an even number of electrons, a learned potential proposed more. The lowest form of that sort was taken, which needn't be the lowest in the cell. Where hops were searched, it then settled, step by step, into any lower minimum that it reaches with its charge kept, either over less than 0.2 eV or, if that minimum is no hop away, by a way no higher than its lowest hop. The film wasn't annealed about it. Only the ion Cl⁻ was searched, between the film's atoms or in the place of an O that it pushes out. The first starts lay within about 3.5 Å of the chosen O, and were followed wherever they relaxed to. A formation energy has the Fermi level at the same method's conduction edge, counts Cl from ½Cl₂ at rest, and has Kumagai and Oba's correction for a charge's images. A site that has no such form, as one that traps nothing, has no value. At 30 sites of ten such defects in three compositions, r²SCAN's search was repeated with up to twice the starts and other random shakes. Of their 55 forms, 51 kept their energy within 0.05 eV. The other four differed by 0.3 to 0.5 eV (20 to 35% of r²SCAN's mean gap), two each way, so a search can miss a lower form. In cells four times as large, relaxed again in r²SCAN at the lower cutoff and with no new search, 55 formation energies moved by 0.13 eV, and 39 levels by 0.12 (root mean squares; both about 9% of that gap). Those of charged added O, of two holes and of two trapped electrons moved by up to 0.5. At the same structures, 16 r²SCAN levels differed in VASP by 0.04 eV, and 47 formation energies by 0.08 (root mean squares; 3 and 6% of that gap). No energy or level of this defect in an amorphous film was compared with a measurement, so those and their trends with composition are unchecked. In crystals, the enthalpies of making ZnCl₂, GaCl₃ and InCl₃ from their metals' oxides and Cl₂, with O₂ given off, were compared with measured ones, at 298 K and with r²SCAN's harmonic modes. HSE06's were 0.06 eV off for each Cl (a root mean square; 25% of these small enthalpies), within our bar of 0.2 eV, r²SCAN's 28%, DD-PBE0's 24% and HISS's 9%. HSE06's changes between metals were off by 12% of the measured changes, within our bar of 50%. None has dispersion, which would lower these open crystals, so errors may cancel there. HSE06's gap of amorphous InGaZnO₄ is 21% under measured ones, and DD-PBE0's and HISS's are 8 to 9% over."], "members": [{"member": "cell 1, site 102", "note": "Its own metals are In3.", "r²SCAN": -0.09, "HSE06": 0.11, "DD-PBE0": -0.24, "HISS": -0.42, "HSE06, relaxed": 0.07}, {"member": "cell 2, site 76", "note": "Its own metals are In2. A form of it settled lower while its hops were searched.", "r²SCAN": -0.22, "HSE06": 0.02, "DD-PBE0": -0.34, "HISS": -0.59, "HSE06, relaxed": -0.01}, {"member": "cell 3, site 142", "note": "Its own metals are In4.", "r²SCAN": -0.22, "HSE06": -0.38, "DD-PBE0": -0.74, "HISS": -1.37, "HSE06, relaxed": -0.41}, {"member": "cell 4, site 170", "note": "Its own metals are In3.", "r²SCAN": 0.11, "HSE06": 0.39, "DD-PBE0": 0.04, "HISS": -0.11, "HSE06, relaxed": 0.31}, {"member": "cell 5, site 89", "note": "Its own metals are In2. Its defect led to a lower form of the cell. A form of it settled lower while its hops were searched.", "HSE06": -0.1}, {"member": "cell 6, site 172", "note": "Its own metals are In4. A form of it settled lower while its hops were searched.", "r²SCAN": -0.42, "HSE06": -0.41, "DD-PBE0": -0.76, "HISS": -1.18, "HSE06, relaxed": -0.48}, {"member": "cell 7, site 149", "note": "Its own metals are In4. A form of it settled lower while its hops were searched.", "r²SCAN": -0.12, "HSE06": 0.08, "DD-PBE0": -0.27, "HISS": -0.51, "HSE06, relaxed": 0.04}, {"member": "cell 8, site 91", "note": "Its own metals are In2Ga.", "r²SCAN": 0.37, "HSE06": 0.47, "DD-PBE0": 0.11, "HISS": -0.23}]}, {"quantity": "the barrier of the lowest hop found at charge −1 (Cl moves to another place), in eV", "methods_and_checks": ["Plane-wave PAW DFT in our DFT code, in periodic amorphous cells of about 72 metal atoms that a learned potential quenched and r²SCAN relaxed. r²SCAN found the structures, and the hybrids are single points there. DD-PBE0 has 1/ε∞ of exact exchange, and HISS is a double range-separated hybrid. Each site is an O that was chosen at random, apart from its cell's others. \"HSE06, relaxed\" is no single point, but has each structure converged again in HSE06. At each charge DFT relaxed starting structures about the site. Where a first round of those gave a form of the wanted sort, with an even number of electrons, a learned potential proposed more. The lowest form of that sort was taken, which needn't be the lowest in the cell. Where hops were searched, it then settled, step by step, into any lower minimum that it reaches with its charge kept, either over less than 0.2 eV or, if that minimum is no hop away, by a way no higher than its lowest hop. The film wasn't annealed about it. Only the ion Cl⁻ was searched, between the film's atoms or in the place of an O that it pushes out. The first starts lay within about 3.5 Å of the chosen O, and were followed wherever they relaxed to. A hop moves the defect by over 1.5 Å, or changes which anions are bonded to each other. It keeps its charge all the way, and in r²SCAN has a barrier back of at least 0.15 eV. Ways on which the charge leaves for a band weren't aimed at, and don't count. A move of under 2.5 Å counts only if the ion both loses a metal and gains one. Changing places with an O was hardly searched. A hop may only cross the void that it's in, and leaving that can take several times as much, so the lowest doesn't show how mobile it is. A hop's barrier is r²SCAN's highest saddle over the start, with no zero-point energy or correction for images. Where it has several, those within 0.1 eV of that one were tested too, and some lower ones, as where its prefactor is large. Its rate adds the waiting time over any of them that lengthens the wait by a quarter or more in some method. An untested one may still be the slowest. A rate is along that one way, and counts no time in any minimum but the start. A hop's end may fall further. A single hop may be undone, so these aren't the activation energies of diffusion. A hop is a site's lowest of its sort in r²SCAN, even where the defect would sooner ionise. A site has no value where none of that sort was converged, and may have none where its search suggests a lower one, so those that have one needn't be typical. Nor has it one in a method in which the hop is shallow, with a filled level at its start or a counted saddle over the conduction edge or within 0.3 eV of it. Of a site's hops that end with the same sort of bonds among anions, only the lowest counts, and none does where a lower way was left unjoined. At 14 sites of seven such defects in two compositions, r²SCAN's search was repeated with about twice the starts and paths. Two, of F and Cl in an O's place, found lower starts and hadn't ended. Of the others' 14 lowest barriers, eight stayed within 0.05 eV, and six fell, by 3 to 23%, so a lower hop is often missed. Converged again in cells four times as large, in r²SCAN at the lower cutoff, 13 barriers moved by 0.06 eV (root mean square; 4% of their mean), and one of them by about 20%. Another, which moves 26 atoms, didn't converge there. At the same structures, 94 r²SCAN barriers, none of them O₂'s, differed in VASP by 0.05 eV (root mean square; 4% of their mean), and the oxide ion's by 9%. Against the RPA at the same structures, 131 barriers of F, Cl, N₂ and the oxide ion differed by 8% in r²SCAN, 4% in HSE06, 5% in DD-PBE0 and 14% in HISS (root mean squares, over their mean of 1.3 eV). These defects' prefactors weren't tested, and nor was the harmonic approximation. We know of no measured barrier or rate that is surely this defect's, so these values are unchecked."], "members": [{"member": "cell 1, site 102", "note": "Its own metals are In3.", "r²SCAN": 1.65, "HSE06": 1.56, "DD-PBE0": 1.56, "HISS": 1.5}, {"member": "cell 2, site 76", "note": "Its own metals are In2. It starts from a lower form than the first search's, into which it settled.", "r²SCAN": 1.25, "HSE06": 1.33, "DD-PBE0": 1.35, "HISS": 1.64, "HSE06, relaxed": 1.34}, {"member": "cell 3, site 142", "note": "Its own metals are In4.", "r²SCAN": 2.47, "HSE06": 2.79, "DD-PBE0": 2.82, "HISS": 3.4, "HSE06, relaxed": 2.77}, {"member": "cell 4, site 170", "note": "Its own metals are In3.", "r²SCAN": 0.46, "HSE06": 0.39, "DD-PBE0": 0.4, "HISS": 0.39, "HSE06, relaxed": 0.42}, {"member": "cell 5, site 89", "note": "Its own metals are In2. Its defect led to a lower form of the cell. It starts from a lower form than the first search's, into which it settled.", "r²SCAN": 0.72, "HSE06": 0.9, "DD-PBE0": 0.89, "HISS": 0.98, "HSE06, relaxed": 0.91}, {"member": "cell 6, site 172", "note": "Its own metals are In4. It starts from a lower form than the first search's, into which it settled.", "r²SCAN": 1.05, "HSE06": 1.1, "DD-PBE0": 1.11, "HISS": 1.29, "HSE06, relaxed": 1.1}, {"member": "cell 7, site 149", "note": "Its own metals are In4. It starts from a lower form than the first search's, into which it settled.", "r²SCAN": 1.27, "HSE06": 1.12, "DD-PBE0": 1.11, "HISS": 1.01, "HSE06, relaxed": 1.11}, {"member": "cell 8, site 91", "note": "Its own metals are In2Ga.", "r²SCAN": 1.85, "HSE06": 1.69, "DD-PBE0": 1.69, "HISS": 1.54, "HSE06, relaxed": 1.66}], "agreement": {"margin": 0.05, "all methods": {"on_each_member's_sign": {"agree": 8, "disagree": 0}, "on_each_pair's_order": {"agree": 22, "disagree": 3, "too_close_to_tell": 3}}, "HSE06 against r²SCAN": {"on_each_member's_sign": {"agree": 8, "disagree": 0}, "on_each_pair's_order": {"agree": 26, "disagree": 0, "too_close_to_tell": 2}, "mean_difference": 0.02, "mean_absolute_difference_as_percent_of_the_mean_size": 10.3, "mean_absolute_difference_in_changes_between_members_as_percent_of_their_mean_size": 26.2}, "DD-PBE0 against r²SCAN": {"on_each_member's_sign": {"agree": 8, "disagree": 0}, "on_each_pair's_order": {"agree": 26, "disagree": 0, "too_close_to_tell": 2}, "mean_difference": 0.0262, "mean_absolute_difference_as_percent_of_the_mean_size": 10.7, "mean_absolute_difference_in_changes_between_members_as_percent_of_their_mean_size": 27.4}, "HISS against r²SCAN": {"on_each_member's_sign": {"agree": 8, "disagree": 0}, "on_each_pair's_order": {"agree": 22, "disagree": 3, "too_close_to_tell": 3}, "mean_difference": 0.129, "mean_absolute_difference_as_percent_of_the_mean_size": 24.3, "mean_absolute_difference_in_changes_between_members_as_percent_of_their_mean_size": 62.5}, "HSE06, relaxed against r²SCAN": {"on_each_member's_sign": {"agree": 7, "disagree": 0}, "on_each_pair's_order": {"agree": 19, "disagree": 0, "too_close_to_tell": 2}, "mean_difference": 0.0343, "mean_absolute_difference_as_percent_of_the_mean_size": 11.2, "mean_absolute_difference_in_changes_between_members_as_percent_of_their_mean_size": 27.0}}}]}